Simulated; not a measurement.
{"formula": "Mg2SbN3", "space_group": "Cmc2_1", "property": "core-level binding energy in X-ray photoemission", "of": {"line": "Sb 3d5/2"}, "method": {"name": "HSE06 without the valence electrons' spin–orbit coupling, with a core electron taken out of one atom in a supercell of 72 atoms, and the valence electrons relaxed (ΔSCF)", "program": "dft", "known_error": "In our tests without moments, this calculation in HSE06 put 15 measured lines of elements past Ti too low by 0.4 to 2.8 eV, so only differences between one element's crystals should be set against measurements."}, "notes": ["The hole leaves the supercell charged. The DFT code adds 0.42 eV for its periodic images, with the electrons' permittivity of 4.8 to 5.3 that it gives in r²SCAN.", "Counted from the valence band's top, an energy tells as much of that top as of the atom's charge, and a spectrum that is counted from the Fermi level would lie higher.", "The energies are the calculation's own, with no measured line to set their scale. In the supercell, the DFT code's search for a lower state of the electrons was off. Satellites, vibrations and surfaces are left out.", "The remaining notes are on the crystal's structure and ground state.", "The gap in r²SCAN is typically 20 to 30% too narrow, by our tests."], "structure": {"cell": {"a": 10.257, "b": 5.897, "c": 5.357}, "sites": [["Mg", "8b", 0.1703, 0.1622, 0], ["Sb", "4a", 0, 0.3244, 0.4942], ["N", "4a", 0, 0.347, 0.8752], ["N", "8b", 0.1606, 0.1745, 0.3893]], "relaxed_in": "r²SCAN", "starting_structure": "a calculated one from the Materials Project"}, "values": {"binding_energy_from_the_valence_band_top_eV": 525.27, "counted_from": "the valence band's top"}, "ground_state": {"method": "r²SCAN", "program": "dft", "energy_above_hull_meV_per_atom": 0, "magnetic_order": "none"}, "notes_on_the_results": {"notes": ["The same calculation in plain r²SCAN gives 528.28 eV. Part of that difference is the core's own, and alike in all of the element's crystals.", "The remaining notes are on the crystal's structure and ground state.", "An estimate puts this formula's other structure higher. It rests on a stored DFT result in the DFT code's r²SCAN+rVV10, shifted by a fit to the scale of the DFT code's r²SCAN. Only the shift depends on a structure that a learned potential relaxed."]}, "run_times": {"this_property": ["HSE06 single point (12 atoms, 48 k-points): 22 s on 16 vCPUs (AMD EPYC).", "r²SCAN DFPT permittivity and Born charges with their ground state (12 atoms, 120 k-points, further k-points of its own for the field's response): 28 s on 16 vCPUs (AMD EPYC).", "pydefect, image-charge correction: 2 s on 4 vCPUs (AMD EPYC).", "HSE06 ΔSCF core-level binding energy from a ground state and a spin-polarised core-hole run (72 atoms, 8 k-points): 18 min on 32 vCPUs (AMD EPYC).", "r²SCAN single point (12 atoms, 48 k-points): 7 s on 4 vCPUs (AMD EPYC).", "r²SCAN ΔSCF core-level binding energy from a ground state and a spin-polarised core-hole run (72 atoms, 8 k-points): 77 s on 16 vCPUs (AMD EPYC).", "Together these used 10 vCPU-hours."]}}